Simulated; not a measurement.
{"formula": "MoSe2", "space_group": "P6_3/mmc", "property": "quasiparticle band gap", "method": {"name": "G₀W₀ from r²SCAN, without phonons or spin–orbit coupling, but for the values that name the coupling", "program": "dft", "known_error": "In our tests on nine chalcogenides, nitrides and silicides of early transition metals, G₀W₀ from r²SCAN missed the measured gap by 0.15 eV on average, and was usually too wide."}, "notes": ["For the gap with spin–orbit coupling, each band edge is moved as the coupling moves it in r²SCAN.", "The DFT code gives the quasiparticle levels, and our own scripts extrapolate them in plane waves and k-points and interpolate them onto a denser mesh of k-points.", "Coordinates of k are in the reciprocal axes of the conventional cell.", "The remaining notes are on the crystal's structure and ground state.", "A real form can lie above another if it is made at high pressure or temperature. DFT can also misrank two forms, as r²SCAN puts rutile above anatase, and hcp Co above bcc."], "caution": "The crystal's structure or ground state is in some doubt; see the notes after the results.", "structure": {"cell": {"a": 3.309, "c": 13.224}, "sites": [["Mo", "2b", 0, 0, 0.25], ["Se", "4f", "1/3", "2/3", 0.1248]], "relaxed_in": "r²SCAN+rVV10", "starting_structure": "a calculated one from the Materials Project"}, "values": {"band_gap_eV": 1.35, "gap_type": "indirect", "valence_top_at": "Γ", "conduction_bottom_at": "near k = (0.19, 0.19, 0)", "least_direct_gap_eV": 1.81, "least_direct_gap_at": "K", "numerical_error_eV": 0.07, "quasiparticle_weight_at_valence_top": 0.74, "quasiparticle_weight_at_conduction_bottom": 0.75, "gap_between_the_same_states_in_r²SCAN_eV": 1.08, "gap_between_the_same_states_with_bare_exchange_eV": 5.6, "band_gap_with_spin_orbit_eV": 1.34, "least_direct_gap_with_spin_orbit_eV": 1.7}, "measured": ["Measured: band gap 1.09 eV.", "Measured: band gap 1.1 eV (indirect).", "Measured: band gap 1.1 eV (2H, bulk, indirect).", "Measured: smallest direct gap 1.57 eV (300 K, A exciton transition energy, exciton binding not added).", "Measured: smallest direct gap 1.6 eV (2H)."], "ground_state": {"method": "r²SCAN+rVV10", "program": "dft", "energy_above_hull_meV_per_atom": 6, "band_gap_eV": 1.06, "magnetic_order": "none"}, "notes_on_the_results": {"notes": ["G₀W₀ starts from r²SCAN without rVV10, whose gap on this structure is 1.08 eV.", "On 243 k-points, with the screening and the empty bands cut off at 100 eV, G₀W₀'s gap is an unconverged 1.30 eV. Extrapolating the mesh, from 98 and 243 points, changes that by 0.00 eV. Extrapolating the basis, by runs with harder PAW files and cutoffs of up to 260 eV on a coarser mesh, and by a remainder that is fitted to higher cutoffs in small cells, changes it by +0.06 eV. An edge lies between the mesh's points, where the correction is interpolated. The numerical error is about ±0.07 eV, mostly from the basis.", "Spin–orbit coupling changes r²SCAN's gap by under 0.02 eV.", "The remaining notes are on the crystal's structure and ground state.", "The crystal lies 6 meV per atom above another structure of this formula, one from the Materials Project in space group R3m."]}, "run_times": {"this_property": ["G₀W₀@r²SCAN quasiparticle energies with their ground state, 5 runs (6 atoms): from 7 s (9 k-points, 331 bands, 100 eV screening cutoff) to 36 s (98 k-points, 331 bands, 100 eV screening cutoff) on 4 vCPUs, summing to 95 s.", "G₀W₀@r²SCAN quasiparticle energies with their ground state (6 atoms, 243 k-points, 331 bands, 100 eV screening cutoff): 26 s on 16 vCPUs (AMD EPYC).", "r²SCAN+rVV10 single point with band energies, 2 runs (6 atoms, 98 k-points): 5 s (bands at 3 k-points) and 7 s (bands at 37 k-points) on 4 vCPUs (AMD EPYC).", "r²SCAN single point, 2 runs (6 atoms): 4 s (98 k-points) and 5 s (363 k-points) on 4 vCPUs (Intel Xeon).", "r²SCAN single point with band energies, 4 runs (6 atoms, 98 k-points): from 3 s (bands at 22 k-points) to 7 s (bands at 70 k-points) on 4 vCPUs, summing to 18 s.", "r²SCAN+SOC single point with band energies (6 atoms, 98 k-points, with a search for the band edges over many further k-points): 5 s on 16 vCPUs (AMD EPYC).", "Together these used 17 vCPU-minutes."]}}